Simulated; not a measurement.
{"formula": "Y3Si2", "space_group": "P4/mbm", "property": "a calculation that gave no result", "of": {"calculation": "magnetocrystalline anisotropy", "settings": {"functional": "r2SCAN", "self-consistent": false}}, "method": {"name": "magnetocrystalline anisotropy, for the crystal as relaxed in r²SCAN", "program": "dft"}, "caution": "The crystal's structure or ground state is in some doubt; see the notes after the results.", "structure": {"cell": {"a": 7.503, "c": 4.238}, "sites": [["Y", "2a", 0, 0, 0], ["Y", "4h", 0.1752, 0.6752, 0.5], ["Si", "4g", 0.3836, 0.8836, 0]], "relaxed_in": "r²SCAN", "starting_structure": "a calculated one from the Alexandria database"}, "ground_state": {"method": "r²SCAN", "program": "dft", "energy_above_hull_meV_per_atom": 29, "magnetic_order": "ferromagnetic"}, "notes_on_the_results": {"notes": ["The anisotropy is not settled, since the spins' response to spin–orbit coupling could not be solved.", "The remaining notes are on the crystal's structure and ground state.", "DFT often gives a metal weak moments that the real one lacks, so this one's may not be real."]}, "run_times": {"this_calculation": ["r²SCAN single point with force-theorem magnetic anisotropy, stopped by an error (10 atoms, 225 k-points, spin-polarised): 33 s on 16 vCPUs (AMD EPYC)."]}}